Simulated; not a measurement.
{"formula": "Na3LiRu2O6", "space_group": "C2/m", "property": "relaxed structure and formation energy", "method": {"name": "r²SCAN", "program": "dft", "known_error": "On oxides and halides in our tests, it missed measured formation enthalpies by 0.07 eV per atom and volumes by 1% on average. Its competing phases and elements may have used any of our builds. Put on one zero, their energies agreed within 0.13 meV per atom in nine of ten, but about one magnetic run in fifty ended in another state."}, "notes": ["A learned potential took the relaxation's first steps, and DFT finished it. No distortion of lower symmetry was looked for, except any that an order of spins or orbitals brings, so the crystal may be unstable against one.", "The hull is built from a list of measured and predicted phases of these elements, in the same method. Most of those were relaxed by a learned potential and then loosely by DFT, which in a few left the potential's cell as it was.", "In our tests the cohesive energies of 22 transition metals missed by 0.4 eV per atom on average, and a compound carries its elements' errors in proportion.", "A label such as Na1 counts that element's sites, in the structure's order.", "The formation energy is relative to bcc Na, bcc Li, hcp Ru and O₂ molecules.", "Its gap is called direct or indirect in the zone of the magnetic cell, which is twice as large as the crystal's primitive cell and folds its bands.", "The calculation leaves out spin–orbit coupling, which is strong on Ru, and can change or remove the moments, and with them the order and any gap.", "r²SCAN can choose the wrong magnetic order, or give one to a crystal that really has none."], "caution": "Some of these results are doubtful; see the notes after them.", "values": {"formation_energy_eV_per_atom": -1.59, "energy_above_hull_meV_per_atom": 0, "cohesive_energy_eV_per_atom": 4.46, "band_gap_eV": 0.65, "gap_is_direct": false, "least_direct_gap_eV": 0.69, "density_g_per_cm3": 4.88, "volume_Å3_per_atom": 10.61, "magnetic_order": "antiferromagnetic", "kind_of_order_is_decided_in_this_method": true, "net_moment_μB_per_formula_unit": 0.0, "dimensions_of_bonding": 3, "is_polar": false, "nearest_neighbours_Å": {"Ru–O": 1.99, "Li–O": 2.15, "Na–O": 2.29}, "neighbours": {"Na1": "6 O (2 at 2.29 and 4 at 2.40 Å) [NaO₆ octahedron, angles 80 to 100°]", "Na2": "6 O (2 at 2.31, 2 at 2.35 and 2 at 2.39 Å) [NaO₆ octahedron, angles 78 to 104°]", "Li": "6 O (4 at 2.15 and 2 at 2.17 Å) [LiO₆ octahedron, angles 82 to 98°]", "Ru": "6 O (2 at 1.99, 2 at 2.02 and 2 at 2.05 Å) [RuO₆ octahedron, angles 82 to 95°]", "O1": "2 Ru at 2.02 Å, 1 Li at 2.17 Å and 3 Na (1 at 2.29 and 2 at 2.35 Å)", "O2": "2 Ru at 1.99 and 2.05 Å, 1 Li at 2.15 Å and 3 Na (1 at 2.31, 1 at 2.39 and 1 at 2.40 Å)"}, "shortest_distances_of_other_pairs_Å": {"Na–Na": 2.91, "Li–Ru": 3.02, "Ru–Ru": 3.06, "Na–Li": 3.13, "Na–Ru": 3.16}, "lowest_mixture_of_other_formulas": [{"formula": "Na2RuO3", "space_group": "C2/c", "share_of_atoms": 0.75, "formation_energy_eV_per_atom": -1.533, "structure_is_from": "the Materials Project"}, {"formula": "Li2RuO3", "space_group": "C2/m", "share_of_atoms": 0.25, "formation_energy_eV_per_atom": -1.718, "structure_is_from": "OQMD"}], "energy_above_that_mixture_meV_per_atom": -11}, "structure": {"cell": {"a": 5.339, "b": 9.101, "c": 5.534, "beta": 108.8}, "sites": [["Na", "2a", 0, 0, 0], ["Na", "4g", 0, 0.3403, 0], ["Li", "2d", 0, 0.5, 0.5], ["Ru", "4h", 0, 0.1683, 0.5], ["O", "4i", 0.215, 0, 0.7034], ["O", "8j", 0.2416, 0.3223, 0.7045]], "relaxed_in": "r²SCAN", "before_relaxation": {"source": "a calculated one from the Open Quantum Materials Database", "space_group": "C2/m", "cell": {"a": 5.225, "b": 9.057, "c": 5.567, "beta": 108.29}, "sites": [["Na", "2a", 0, 0, 0], ["Na", "4g", 0, 0.3405, 0], ["Li", "2d", 0, 0.5, 0.5], ["Ru", "4h", 0, 0.1677, 0.5], ["O", "4i", 0.2228, 0, 0.707], ["O", "8j", 0.2435, 0.3266, 0.7106]]}}, "notes_on_the_results": {"notes": ["Through its 6 O, each Na shares edges with 6 Na, 2 Li and 4 Ru, and corners with 2 Li and 4 Ru. Through its 6 O, Li shares edges with 6 Na and 6 Ru, and corners with 6 Na. Through its 6 O, Ru shares edges with 6 Na, 3 Li and 3 Ru, and corners with 6 Na.", "Another structure of this formula, one from OQMD in space group C2/m too, with much the same sites but 2% smaller in volume, lies 6 meV per atom above the crystal.", "In its magnetic order, a distortion strains the crystal by up to 1.4% and shifts atoms by up to 0.04 Å, which is averaged out in the structure that is given. Before that averaging, Ru has 6 O at 1.96 to 2.08 Å.", "Without a U, the gap in r²SCAN of a compound with moments on an open d shell can be several times too narrow."]}, "run_times": {"relaxation_and_ground_state": ["The learned potential PET-MAD, first guess at the structure, which DFT may not use (12 atoms): 17 s on 4 vCPUs (AMD EPYC).", "r²SCAN single point, 2 runs (12 atoms): 12 s (240 k-points, light settings) and 23 s (80 k-points, spin-polarised) on 4 vCPUs (Intel Xeon).", "r²SCAN single point, 22 runs (spin-polarised): from 6 s (12 atoms, 240 k-points, light settings) to 43 s (48 atoms, 72 k-points, light settings) on 16 vCPUs, summing to 5.2 min.", "r²SCAN relaxation, 6 runs (spin-polarised): from 19 s (24 atoms, 90 k-points, 8 steps) to 1.8 min (24 atoms, 168 k-points, 11 steps) on 16 vCPUs, summing to 5.6 min.", "r²SCAN single point with band energies, 2 runs (24 atoms, 144 k-points, spin-polarised): 18 s (bands at 67 k-points) and 81 s (bands at 276 k-points) on 16 vCPUs.", "Together these used 3.4 vCPU-hours."]}}